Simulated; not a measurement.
{"formula": "AgAuP4", "space_group": "Cmmm", "property": "Bader charges", "method": {"name": "r²SCAN, with Bader's analysis of the density", "program": "our DFT code", "known_error": "In our tests on over 100 crystals, our DFT code's and VASP's mean charges of an element differed by 0.01 e in the median, and by about 0.3 e at most, in perchlorates, where our DFT code's match a calculation with all the electrons."}, "notes": ["A Bader charge is not an oxidation state: in a salt it's usually smaller, and in an alloy it also counts how the atoms share the space.", "Our own script averages the atoms' charges, and gives any maximum of the density on a bond between two like atoms of a non-metal or metalloid to those atoms.", "Electrons between the atoms, as in an electride, count as an atom's unless the density has a maximum there.", "The values leave out spin–orbit coupling."], "values": {"mean_charges_e": {"Ag": 0.24, "Au": -0.07, "P": -0.04}, "mean_basin_volumes_Å3": {"Ag": 21.2, "Au": 21.9, "P": 18.7}}, "structure": {"cell": {"a": 3.247, "b": 9.308, "c": 7.795}, "sites": [["Ag", "2a", 0, 0, 0], ["Au", "2d", 0, 0, 0.5], ["P", "8n", 0, 0.172, 0.2623]], "relaxed_in": "r²SCAN", "starting_structure": "a calculated one from the Alexandria database"}, "ground_state": {"method": "r²SCAN", "program": "our DFT code", "energy_above_hull_meV_per_atom": 64, "magnetic_order": "none"}, "run_times": {"this_property": ["Our DFT code, r²SCAN single point with Bader charges (6 atoms, 800 k-points): 17 s on 4 vCPUs (AMD EPYC)."]}}